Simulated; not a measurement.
{"subject": "2H-MoS₂ with Nb on 12.5% of the Mo sites (2.3×10²¹ cm⁻³)", "series": ["Dopants on 12.5% of the Mo sites of 2H-MoS₂ (2.3×10²¹ cm⁻³)", "Nb on Mo in 2H-MoS₂"], "host": {"name": "2H-MoS₂", "space_group": "P6_3/mmc", "conventional_vectors_ang": {"a": [3.173, 0.0, 0.0], "b": [-1.587, 2.748, 0.0], "c": [0.0, 0.0, 12.436]}, "about": "Its lattice was relaxed beforehand in our DFT code, with r²SCAN+rVV10. It's the bulk layered crystal, and not a monolayer. Where the cell has several layers, only one holds a dopant.", "conduction_edge_at": "0.53 of the way from Γ to K", "valence_edge_at": "Γ"}, "cell": {"about": "One neutral dopant in a periodic cell with the undoped lattice, so the dopants form an ordered array, all of them substitutional, with no pairs, clusters or compensating defects. It doesn't show whether so much can be dissolved, or how much of it would be active in a real sample. In particular, one neutral dopant can't form a negative DX centre by taking another's electron.", "formula": "Mo7S16Nb", "nearest_dopants_apart_ang": 6.3, "vectors_ang": [[3.173, -5.496, 0.0], [-3.173, -5.496, 0.0], [0.0, 0.0, -12.436]]}, "structure": {"method": "r²SCAN+rVV10 in VASP 6.6.1 (our patched build), on a k-mesh of 4×4×4, shifted off Γ, with our own optimiser. PBEsol first relaxed 6 starts with no symmetry in a cell of 72 atoms: the dopant on its site, with its neighbours moved out or in, with a bond broken in either of two ways, and shaken. r²SCAN+rVV10 then relaxed the lowest few there, each with the symmetry that it nearly had, and the best once more with no symmetry and a bond stretched. The lowest, and up to three others that might be lower at this concentration, were then relaxed in this cell. A form with less symmetry is taken only if it's lower by about 0.03 eV. In r²SCAN+rVV10, a dopant whose valence differs from the replaced atom's began with a moment, and unless one is given lost it, or was lower without it. A hybrid's own relaxation, which wasn't run, might trap a carrier that this leaves free.", "site": "Mo site, beside 6 S", "point_group": "-6m2", "keeps_the_site's_symmetry": true, "dopant's_move_ang": 0.0, "bonds_ang": ["S 2.431", "S 2.431", "S 2.431", "S 2.431", "S 2.431", "S 2.431"], "the_replaced_atom's_bonds_ang": ["S 2.405", "S 2.405", "S 2.405", "S 2.405", "S 2.405", "S 2.405"], "atoms_near_the_dopant_ang": ["Nb 0.000 0.000 0.000", "S 0.000 1.858 1.568", "S 0.000 1.858 -1.568", "S -1.609 -0.929 1.568", "S -1.609 -0.929 -1.568", "S 1.609 -0.929 1.568", "S 1.609 -0.929 -1.568"]}, "lattice_strain": {"method": "r²SCAN+rVV10 in VASP 6.6.1 (our patched build): the doped cell's stress, less the undoped cell's and corrected for the plane waves' cutoff and the forces left on its atoms, over the host's stiffness. This is the strain that would free the cell, to first order, averaged over the dopant's orientations. It includes the free carriers' own effect. The bands below are at the undoped lattice, and the gap's further change is the undoped host's under this strain, in r²SCAN+rVV10.", "known_error": "Against measured lattices, for 17 dopants in Si, Ge, diamond, GaAs, GaSb and two oxides, the median error in the strain over the dopants' density was 0.25 Å³, or 9%, with every sign right, which passed our check. In those oxides, Nb's in SrTiO₃ was 1% too large, and Sn's in In₂O₃ 37% too small. It has no layered host.", "mean_linear_strain_percent": 0.085, "by_axis_percent": {"across c": 0.866, "along c": -1.476}, "linear_strain_over_the_dopants'_density_ang3": 0.37, "gap's_further_change_eV": -0.095}, "bands": {"method": "Each method is a self-consistent run in VASP 6.6.1 (our patched build) on the structure above, with a Gaussian smearing of 0.08 eV and no spin–orbit coupling. Our own script unfolds its orbitals by projecting them on the host's Bloch states. A doped cell's band edge is where most of the weight of the host's edge state has gone, so the dopant's own states may lie in the gap beyond it. Where the dopant splits degenerate states, an edge or valley is the mean of those that fold onto one k-point of the cell. Changes are from the same cell with no dopant, and an edge's own shift is against the mean potential at the cores of the host's atoms beyond the dopant's neighbours. A share on an atom is that of the weight within all the atoms' spheres. Carriers count as free where over half of their orbital (or 35%, if that gives a whole number of them) lies on the host's few states nearest the edge, or nearly all on its nearest dozen, and the edge itself holds some. Two filled orbitals that share one such state evenly count as one. The plane waves reach 330 eV, with the PAW files Mo_sv, Nb_sv and S_GW. The undoped host's Fermi surface for that many carriers comes from fine k-meshes of its primitive cell, in the same method, at 0 K, and gives the rigid bands' values. The unfolded band's shift and slope at 4 pairs of k-points then give the values with the dopant, and those with the same carriers in a uniform background in its place. Those points lie away from the array's Bragg planes, on HSE06's surface for the nearest of 0.5, 1, 2 or 3 carriers in the cell. An ordered array also slows an orbital just by mixing in the host's states that it folds nearby, as a random alloy wouldn't. So the slope is divided by that which the same mixture of up to 14 of the nearest would have in the rigid bands. The Fermi level and the edges keep the array's repulsion between those states, except among nearly level ones, whose mean is taken. The optical mass is ne²/ε₀ωp², with ωp unscreened, so a measured plasma edge lies lower by about √ε∞. It has no enhancement by phonons. None of these functionals has the carriers' dynamical screening, which narrows a real doped crystal's gap, and only the hybrid has part of their exchange.", "known_error": "The masses missed our check against measured plasma energies: for 10 pairs of host and dopant, HSE06's median error was 32%, and the meta-GGAs' 19 to 34%. In HSE06, Mo in In₂O₃ got no mass, and counts as a miss. P in Ge was within 1%, Sn in In₂O₃ about 10% too light, C in GaAs 45% too heavy, and Nb in SrTiO₃ 65% too light. Two labs' masses for Al in ZnO themselves differ by a factor of 1.8. The rise of the absorption edge, or of the Fermi level over the valence edge, missed our check: for 10 donors in oxides and GaN, HSE06's was always above the measured one, by a median of 0.24 eV, or 82%, and the meta-GGAs' by 0.23 to 0.29 eV. It had the right order in 39 of the 41 pairs of one lab's samples that differ by over 0.05 eV. The gap's narrowing by carriers missed our check: for Si in β-Ga₂O₃ and Zn in GaAs, HSE06 gave only about 12% of that inferred from measurements, and the meta-GGAs about 5%. In our tests on F in ZnO and Al in Si, a cutoff of 620 eV with finer grids moved the meta-GGAs' change of gap, Fermi level and mass by at most 1%. For Al in 54 atoms of Si, a finer k-mesh moved HSE06's by 3%, 1% and under 1%. The array's shape matters. For 147 dopants in two shapes of cell, scaled to one concentration, r²SCAN's change of gap differed by a median of 0.012 eV (28% of it), and for one in ten by over 0.04 eV, or more than its own size. Between two shapes of cell, for 120 donors and acceptors in r²SCAN, the dopant's effect on the Fermi level differed by a median of 0.006 eV (2% of its depth), and for one in ten by over 0.04 eV (9%). Its effect on the mass differed by under 4% of the mass for nine in ten. ", "HSE06, a screened hybrid": {"k_mesh": "3×3×3, through Γ", "spin": "It was run without spin.", "outcome": "Each dopant gives 1 free hole to the host's valence band, or 2.3×10²¹ cm⁻³.", "undoped_gap_eV": 1.489, "gap_change_eV": -0.215, "conduction_edge": {"shift_eV": 0.109, "weight_kept_percent": 93, "on_the_dopant_percent": 1.7, "split_between": [{"shift_eV": 0.083, "weight_percent": 73}, {"shift_eV": 0.175, "weight_percent": 18}]}, "valence_edge": {"shift_eV": 0.324, "weight_kept_percent": 92, "on_the_dopant_percent": 9.6}, "next_valleys": [{"band": "conduction", "at": "K", "from_the_edge_when_undoped_eV": 0.002, "change_eV": null}], "free_holes": {"with_the_dopant": {"optical_mass_in_electron_masses": 0.826, "unscreened_plasma_energy_eV": 1.96}, "undoped_in_a_uniform_background": {"gap_change_eV": -0.072, "fermi_level_below_the_valence_edge_eV": 0.745, "optical_mass_in_electron_masses": 0.859, "unscreened_plasma_energy_eV": 1.92}, "undoped_with_rigid_bands": {"fermi_level_below_the_valence_edge_eV": 0.717, "optical_mass_in_electron_masses": 0.877, "optical_mass_by_axis": {"across c": 0.785, "along c": 1.15}, "unscreened_plasma_energy_eV": 1.9, "states_at_the_fermi_level_per_eV_cm3": 9.9e+21}}, "band_at_the_fermi_surface": {"slope_over_the_undoped_band's": 1.06, "at_each_pair_of_k_points": [1.07, 1.06, 1.06], "with_only_the_seven_nearest_put_down_to_the_array": 1.06, "with_the_array's_own_slowing": 0.86, "weight_kept_percent": 82, "on_the_dopant_percent": 3.7, "mostly_in_its_shell": "d", "on_the_replaced_atom_when_undoped_percent": 7.7}, "notes": ["At some of the sampled k-points the unfolded band isn't well defined, and the values rest on the others.", "It's given no Fermi level with the dopant, since in such layered cells the sampled k-points often disagree with the cell's own k-mesh. Its mass rests on the same points, and so is uncertain."]}, "r²SCAN, a meta-GGA": {"k_mesh": "6×6×6, shifted off Γ", "spin": "It was run without spin.", "outcome": "Each dopant gives 1 free hole to the host's valence band, or 2.3×10²¹ cm⁻³.", "undoped_gap_eV": 1.03, "gap_change_eV": -0.129, "conduction_edge": {"shift_eV": 0.099, "weight_kept_percent": 91, "on_the_dopant_percent": 1.6, "split_between": [{"shift_eV": 0.083, "weight_percent": 72}, {"shift_eV": 0.156, "weight_percent": 18}]}, "valence_edge": {"shift_eV": 0.229, "weight_kept_percent": 92, "on_the_dopant_percent": 9.5}, "next_valleys": [{"band": "conduction", "at": "K", "from_the_edge_when_undoped_eV": 0.064, "change_eV": null}], "free_holes": {"with_the_dopant": {"optical_mass_in_electron_masses": 0.927, "unscreened_plasma_energy_eV": 1.85}, "undoped_in_a_uniform_background": {"gap_change_eV": 0.022, "fermi_level_below_the_valence_edge_eV": 0.7, "optical_mass_in_electron_masses": 0.975, "unscreened_plasma_energy_eV": 1.81}, "undoped_with_rigid_bands": {"fermi_level_below_the_valence_edge_eV": 0.709, "optical_mass_in_electron_masses": 0.96, "optical_mass_by_axis": {"across c": 0.884, "along c": 1.16}, "unscreened_plasma_energy_eV": 1.82, "states_at_the_fermi_level_per_eV_cm3": 8.5e+21}, "rigid_bands'_change_with_spin_orbit_coupling": {"fermi_level's_depth_eV": -0.013, "optical_mass_percent": 0}}, "band_at_the_fermi_surface": {"slope_over_the_undoped_band's": 1.04, "at_each_pair_of_k_points": [1.03, 1.04, 1.04], "with_only_the_seven_nearest_put_down_to_the_array": 1.03, "with_the_array's_own_slowing": 0.84, "weight_kept_percent": 82, "on_the_dopant_percent": 3.7, "mostly_in_its_shell": "d", "on_the_replaced_atom_when_undoped_percent": 7.7}, "notes": ["At some of the sampled k-points the unfolded band isn't well defined, and the values rest on the others.", "It's given no Fermi level with the dopant, since the sampled k-points put it 0.84 eV into the band, but the cell's own k-mesh 0.63 eV."]}, "TASK, a meta-GGA made for band gaps": {"k_mesh": "6×6×6, shifted off Γ", "spin": "It was run without spin.", "outcome": "Each dopant gives 1 free hole to the host's valence band, or 2.3×10²¹ cm⁻³.", "undoped_gap_eV": 1.225, "gap_change_eV": -0.162, "conduction_edge": {"shift_eV": 0.088, "weight_kept_percent": 88, "on_the_dopant_percent": 1.1, "split_between": [{"shift_eV": 0.072, "weight_percent": 69}, {"shift_eV": 0.137, "weight_percent": 18}]}, "valence_edge": {"shift_eV": 0.25, "weight_kept_percent": 91, "on_the_dopant_percent": 9.8, "split_between": [{"shift_eV": -0.847, "weight_percent": 7}, {"shift_eV": 0.25, "weight_percent": 91}]}, "next_valleys": [{"band": "conduction", "at": "K", "from_the_edge_when_undoped_eV": -0.072, "change_eV": null}], "free_holes": {"with_the_dopant": {"optical_mass_in_electron_masses": 0.897, "unscreened_plasma_energy_eV": 1.88}, "undoped_in_a_uniform_background": {"gap_change_eV": 0.017, "fermi_level_below_the_valence_edge_eV": 0.735, "optical_mass_in_electron_masses": 0.943, "unscreened_plasma_energy_eV": 1.84}, "undoped_with_rigid_bands": {"fermi_level_below_the_valence_edge_eV": 0.741, "optical_mass_in_electron_masses": 0.935, "optical_mass_by_axis": {"across c": 0.852, "along c": 1.16}, "unscreened_plasma_energy_eV": 1.84, "states_at_the_fermi_level_per_eV_cm3": 8.1e+21}}, "band_at_the_fermi_surface": {"slope_over_the_undoped_band's": 1.04, "at_each_pair_of_k_points": [1.04, 1.05, 1.04], "with_only_the_seven_nearest_put_down_to_the_array": 1.03, "with_the_array's_own_slowing": 0.82, "weight_kept_percent": 80, "on_the_dopant_percent": 3.7, "mostly_in_its_shell": "d", "on_the_replaced_atom_when_undoped_percent": 8.0}, "notes": ["At some of the sampled k-points the unfolded band isn't well defined, and the values rest on the others.", "It's given no Fermi level with the dopant, since the sampled k-points put it 0.89 eV into the band, but the cell's own k-mesh 0.66 eV.", "In this method the undoped conduction band has another state 0.07 eV further into the gap than the edge that is followed, and so a narrower gap than is given."]}, "LAK, a meta-GGA made for gaps and bonding": {"k_mesh": "6×6×6, shifted off Γ", "spin": "It was run without spin.", "outcome": "Each dopant gives 1 free hole to the host's valence band, or 2.3×10²¹ cm⁻³.", "undoped_gap_eV": 1.08, "gap_change_eV": -0.14, "conduction_edge": {"shift_eV": 0.101, "weight_kept_percent": 91, "on_the_dopant_percent": 1.5, "split_between": [{"shift_eV": 0.083, "weight_percent": 71}, {"shift_eV": 0.155, "weight_percent": 19}]}, "valence_edge": {"shift_eV": 0.241, "weight_kept_percent": 91, "on_the_dopant_percent": 9.5}, "next_valleys": [{"band": "conduction", "at": "K", "from_the_edge_when_undoped_eV": 0.039, "change_eV": null}], "free_holes": {"with_the_dopant": {"optical_mass_in_electron_masses": 0.93, "unscreened_plasma_energy_eV": 1.85}, "undoped_in_a_uniform_background": {"gap_change_eV": 0.011, "fermi_level_below_the_valence_edge_eV": 0.716, "optical_mass_in_electron_masses": 0.976, "unscreened_plasma_energy_eV": 1.8}, "undoped_with_rigid_bands": {"fermi_level_below_the_valence_edge_eV": 0.719, "optical_mass_in_electron_masses": 0.966, "optical_mass_by_axis": {"across c": 0.898, "along c": 1.14}, "unscreened_plasma_energy_eV": 1.81, "states_at_the_fermi_level_per_eV_cm3": 8e+21}}, "band_at_the_fermi_surface": {"slope_over_the_undoped_band's": 1.04, "at_each_pair_of_k_points": [1.04, 1.04, 1.04], "with_only_the_seven_nearest_put_down_to_the_array": 1.03, "with_the_array's_own_slowing": 0.82, "weight_kept_percent": 81, "on_the_dopant_percent": 3.8, "mostly_in_its_shell": "d", "on_the_replaced_atom_when_undoped_percent": 7.9}, "notes": ["At some of the sampled k-points the unfolded band isn't well defined, and the values rest on the others.", "It's given no Fermi level with the dopant, since the sampled k-points put it 0.86 eV into the band, but the cell's own k-mesh 0.64 eV."]}, "agreement": "The methods agree on the number of free carriers. At the undoped lattice the gap narrows in HSE06, r²SCAN, TASK and LAK. Against the rigid bands', the optical mass changes by no more than 8% in HSE06, r²SCAN, TASK and LAK."}, "run_times": ["PBEsol relaxation of a doped cell in VASP, 6 runs (72 atoms): 485 to 1,609 s each on 16 vCPUs (AMD EPYC).", "r²SCAN+rVV10 relaxation of a doped cell in VASP, 2 runs (72 atoms): 927 to 2,470 s each on 32 vCPUs (AMD EPYC, Intel Xeon).", "r²SCAN+rVV10 relaxation of a doped cell in VASP (24 atoms): 368 s on 16 vCPUs (AMD EPYC).", "r²SCAN bands of the doped cell in VASP (24 atoms): 354 s on 16 vCPUs (AMD EPYC).", "r²SCAN+rVV10 stress of the doped cell in VASP (24 atoms): 687 s on 8 vCPUs (Intel Xeon).", "r²SCAN+rVV10 stress of the undoped cell in VASP (24 atoms): 735 s on 8 vCPUs (AMD EPYC).", "r²SCAN bands of the undoped cell in VASP (24 atoms): 194 s on 16 vCPUs (AMD EPYC).", "r²SCAN bands of the undoped cell with carriers in a uniform background in VASP (24 atoms): 284 s on 16 vCPUs (AMD EPYC).", "TASK bands of the doped cell in VASP (24 atoms): 287 s on 16 vCPUs (AMD EPYC).", "TASK bands of the undoped cell in VASP (24 atoms): 282 s on 16 vCPUs (Intel Xeon).", "TASK bands of the undoped cell with carriers in a uniform background in VASP (24 atoms): 293 s on 16 vCPUs (AMD EPYC).", "LAK bands of the doped cell in VASP (24 atoms): 391 s on 16 vCPUs (AMD EPYC).", "LAK bands of the undoped cell in VASP (24 atoms): 303 s on 16 vCPUs (AMD EPYC).", "LAK bands of the undoped cell with carriers in a uniform background in VASP (24 atoms): 184 s on 16 vCPUs (Intel Xeon).", "HSE06 bands of the doped cell in VASP (24 atoms): 2,095 s on 32 vCPUs (AMD EPYC).", "HSE06 bands of the undoped cell in VASP (24 atoms): 1,951 s on 32 vCPUs (AMD EPYC).", "HSE06 bands of the undoped cell with carriers in a uniform background in VASP (24 atoms): 2,032 s on 32 vCPUs (AMD EPYC)."]}